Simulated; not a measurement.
{"formula": "C16H14N2S3", "space_group": "P-1", "property": "electric field gradients and quadrupole couplings", "method": {"name": "r²SCAN+rVV10", "program": "dft", "known_error": "In our tests on 74 crystals, 83 quadrupole couplings of various elements lay typically 10% from the measured ones, and within 25% four times in five, though small ones can be far off."}, "notes": ["The gradients are for atoms at rest. Vzz is the tensor's principal value of largest size. A coupling is the size of eQVzz/h, for the isotope's tabulated quadrupole moment Q (Stone, IAEA, INDC(NDS)-0833, 2021). A site's number counts its element's sites in the structure's order.", "Our tests had no ²H, and no ¹⁴N in a molecule. Where water or a CH₃, NH₃ or NH₄ group turns, a measured coupling is an average, and can be far smaller.", "The remaining notes are on the crystal's structure and ground state.", "In a crystal of molecules, the gap in r²SCAN+rVV10 was typically 35 to 45% narrower than by G₀W₀ in our tests."], "caution": "Some of these results are doubtful; see the notes after them.", "structure": {"cell": {"a": 7.108, "b": 8.585, "c": 12.647, "alpha": 84.41, "beta": 79.93, "gamma": 75.59}, "sites": [["C", "2i", 0.0436, 0.1043, 0.096], ["C", "2i", 0.0432, 0.3318, 0.9309], ["C", "2i", 0.127, 0.6967, 0.0066], ["C", "2i", 0.104, 0.5126, 0.3396], ["C", "2i", 0.2223, 0.1258, 0.0412], ["C", "2i", 0.224, 0.2436, 0.9567], ["C", "2i", 0.2477, 0.7443, 0.3672], ["C", "2i", 0.2554, 0.0295, 0.4898], ["C", "2i", 0.2598, 0.8876, 0.5544], ["C", "2i", 0.254, 0.5908, 0.3186], ["C", "2i", 0.2701, 0.8937, 0.6634], ["C", "2i", 0.271, 0.1654, 0.5356], ["C", "2i", 0.2843, 0.0358, 0.7007], ["C", "2i", 0.3809, 0.3729, 0.2102], ["C", "2i", 0.3981, 0.4374, 0.7929], ["C", "2i", 0.4163, 0.5079, 0.2451], ["H", "2i", -0.0359, 0.5482, 0.3907], ["H", "2i", 0.041, 0.0122, 0.1612], ["H", "2i", 0.0319, 0.4234, 0.8658], ["H", "2i", 0.1102, 0.8333, 0.3595], ["H", "2i", 0.2686, 0.6245, 0.0234], ["H", "2i", 0.245, 0.036, 0.4051], ["H", "2i", 0.2697, 0.7891, 0.7187], ["H", "2i", 0.2731, 0.2753, 0.4853], ["H", "2i", 0.2945, 0.0404, 0.7851], ["H", "2i", 0.2841, 0.5351, 0.8303], ["H", "2i", 0.3578, 0.0525, 0.065], ["H", "2i", 0.3462, 0.3913, 0.7284], ["H", "2i", 0.3724, 0.7942, 0.3304], ["H", "2i", 0.4792, 0.2893, 0.1549], ["N", "2i", 0.1311, 0.8076, 0.9249], ["N", "2i", 0.2873, 0.1714, 0.6387], ["S", "2i", 0.1562, 0.343, 0.2693], ["S", "2i", 0.2627, 0.7011, 0.5098], ["S", "2i", 0.4526, 0.2734, 0.8949]], "relaxed_in": "r²SCAN+rVV10", "starting_structure": "a measured one from the Crystallography Open Database"}, "values": {"sites": {"C1": {"Vzz_1e21_V_per_m2": 2.97, "asymmetry": 0.51}, "C2": {"Vzz_1e21_V_per_m2": 2.31, "asymmetry": 0.27}, "C3": {"Vzz_1e21_V_per_m2": 3.14, "asymmetry": 0.52}, "C4": {"Vzz_1e21_V_per_m2": -2.18, "asymmetry": 0.24}, "C5": {"Vzz_1e21_V_per_m2": 2.14, "asymmetry": 0.28}, "C6": {"Vzz_1e21_V_per_m2": -2.89, "asymmetry": 0.75}, "C7": {"Vzz_1e21_V_per_m2": 2.65, "asymmetry": 0.48}, "C8": {"Vzz_1e21_V_per_m2": 2.17, "asymmetry": 0.26}, "C9": {"Vzz_1e21_V_per_m2": -2.87, "asymmetry": 0.8}, "C10": {"Vzz_1e21_V_per_m2": 1.53, "asymmetry": 0.67}, "C11": {"Vzz_1e21_V_per_m2": 2.39, "asymmetry": 0.25}, "C12": {"Vzz_1e21_V_per_m2": 3.07, "asymmetry": 0.49}, "C13": {"Vzz_1e21_V_per_m2": 3.02, "asymmetry": 0.55}, "C14": {"Vzz_1e21_V_per_m2": -2.12, "asymmetry": 0.24}, "C15": {"Vzz_1e21_V_per_m2": 2.93, "asymmetry": 0.52}, "C16": {"Vzz_1e21_V_per_m2": 1.54, "asymmetry": 0.61}, "H1": {"Vzz_1e21_V_per_m2": 2.97, "asymmetry": 0.09, "isotope": "2H", "quadrupole_coupling_size_MHz": 0.205, "highest_NQR_line_MHz": 0.159}, "H2": {"Vzz_1e21_V_per_m2": 2.8, "asymmetry": 0.07, "isotope": "2H", "quadrupole_coupling_size_MHz": 0.194, "highest_NQR_line_MHz": 0.149}, "H3": {"Vzz_1e21_V_per_m2": 2.89, "asymmetry": 0.08, "isotope": "2H", "quadrupole_coupling_size_MHz": 0.2, "highest_NQR_line_MHz": 0.154}, "H4": {"Vzz_1e21_V_per_m2": 2.71, "asymmetry": 0.02, "isotope": "2H", "quadrupole_coupling_size_MHz": 0.187, "highest_NQR_line_MHz": 0.141}, "H5": {"Vzz_1e21_V_per_m2": 2.76, "asymmetry": 0.07, "isotope": "2H", "quadrupole_coupling_size_MHz": 0.191, "highest_NQR_line_MHz": 0.146}, "H6": {"Vzz_1e21_V_per_m2": 2.93, "asymmetry": 0.08, "isotope": "2H", "quadrupole_coupling_size_MHz": 0.202, "highest_NQR_line_MHz": 0.156}, "H7": {"Vzz_1e21_V_per_m2": 2.88, "asymmetry": 0.07, "isotope": "2H", "quadrupole_coupling_size_MHz": 0.199, "highest_NQR_line_MHz": 0.152}, "H8": {"Vzz_1e21_V_per_m2": 2.77, "asymmetry": 0.07, "isotope": "2H", "quadrupole_coupling_size_MHz": 0.191, "highest_NQR_line_MHz": 0.147}, "H9": {"Vzz_1e21_V_per_m2": 2.78, "asymmetry": 0.06, "isotope": "2H", "quadrupole_coupling_size_MHz": 0.192, "highest_NQR_line_MHz": 0.147}, "H10": {"Vzz_1e21_V_per_m2": 2.7, "asymmetry": 0.03, "isotope": "2H", "quadrupole_coupling_size_MHz": 0.187, "highest_NQR_line_MHz": 0.141}, "H11": {"Vzz_1e21_V_per_m2": 2.86, "asymmetry": 0.07, "isotope": "2H", "quadrupole_coupling_size_MHz": 0.198, "highest_NQR_line_MHz": 0.152}, "H12": {"Vzz_1e21_V_per_m2": 2.53, "asymmetry": 0.01, "isotope": "2H", "quadrupole_coupling_size_MHz": 0.175, "highest_NQR_line_MHz": 0.131}, "H13": {"Vzz_1e21_V_per_m2": 2.66, "asymmetry": 0.04, "isotope": "2H", "quadrupole_coupling_size_MHz": 0.184, "highest_NQR_line_MHz": 0.14}, "H14": {"Vzz_1e21_V_per_m2": 2.87, "asymmetry": 0.09, "isotope": "2H", "quadrupole_coupling_size_MHz": 0.198, "highest_NQR_line_MHz": 0.153}, "N1": {"Vzz_1e21_V_per_m2": -9.1, "asymmetry": 0.23, "Vzz_axis": "at 58° to its shortest bond (to C)", "isotope": "14N", "quadrupole_coupling_size_MHz": 4.5, "highest_NQR_line_MHz": 3.63}, "N2": {"Vzz_1e21_V_per_m2": -9.15, "asymmetry": 0.23, "Vzz_axis": "at 58° to its shortest bond (to C)", "isotope": "14N", "quadrupole_coupling_size_MHz": 4.52, "highest_NQR_line_MHz": 3.65}, "S1": {"Vzz_1e21_V_per_m2": 15.7, "asymmetry": 0.42, "isotope": "33S", "quadrupole_coupling_size_MHz": 26.3, "highest_NQR_line_MHz": 13.5}, "S2": {"Vzz_1e21_V_per_m2": -22.8, "asymmetry": 0.78, "isotope": "33S", "quadrupole_coupling_size_MHz": 38.2, "highest_NQR_line_MHz": 20.9}, "S3": {"Vzz_1e21_V_per_m2": -22.0, "asymmetry": 0.83, "isotope": "33S", "quadrupole_coupling_size_MHz": 36.9, "highest_NQR_line_MHz": 20.5}}}, "ground_state": {"method": "r²SCAN+rVV10", "program": "dft", "energy_above_hull_meV_per_atom": 214, "magnetic_order": "none"}, "notes_on_the_results": {"notes": ["By Löwdin's projections, N1's p orbital along the axis of Vzz holds 1.62 electrons, and the two across it 1.15 each on average; N2's p orbital along the axis of Vzz holds 1.61 electrons, and the two across it 1.15 each on average. These counts move charge from anions to cations, so they compare only between sites with like neighbours, and to about 0.03 electron. In our tests such counts followed large changes of a gradient, but not always those of about 10%.", "Where the asymmetry is near 1, Vzz's sign and axis say little.", "The remaining notes are on the crystal's structure and ground state.", "Its volume ends 6% smaller than in the measured structure from which it began. The calculation leaves out thermal and zero-point expansion."]}, "run_times": {"this_property": ["r²SCAN+rVV10 single point with electric field gradients (70 atoms, 60 k-points): 24 s on 16 vCPUs (AMD EPYC).", "r²SCAN+rVV10 single point (70 atoms, 60 k-points): 71 s on 16 vCPUs (Intel Xeon).", "Together these used 25 vCPU-minutes."]}}